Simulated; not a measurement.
{"formula": "Sr2Ga3Al4Ge", "space_group": "P-4m2", "property": "electric field gradients and quadrupole couplings", "method": {"name": "r²SCAN", "program": "dft", "known_error": "In our tests on 74 crystals, 83 quadrupole couplings of various elements lay typically 10% from the measured ones, and within 25% four times in five, though small ones can be far off."}, "notes": ["The gradients are for atoms at rest. Vzz is the tensor's principal value of largest size. A coupling is the size of eQVzz/h, for the isotope's tabulated quadrupole moment Q (Stone, IAEA, INDC(NDS)-0833, 2021). A site's number counts its element's sites in the structure's order."], "caution": "Some of these results are doubtful; see the notes after them.", "values": {"sites": {"Sr": {"Vzz_1e21_V_per_m2": 1.47, "asymmetry": 0.63, "isotope": "87Sr", "quadrupole_coupling_size_MHz": 10.8, "highest_NQR_line_MHz": 1.75}, "Ga1": {"Vzz_1e21_V_per_m2": -7.65, "asymmetry": 0.0, "isotope": "69Ga", "quadrupole_coupling_size_MHz": 31.6, "highest_NQR_line_MHz": 15.8}, "Ga2": {"Vzz_1e21_V_per_m2": -1.55, "asymmetry": 0.0, "isotope": "69Ga", "quadrupole_coupling_size_MHz": 6.42, "highest_NQR_line_MHz": 3.21}, "Al1": {"Vzz_1e21_V_per_m2": -1.56, "asymmetry": 0.0, "Vzz_axis": "along c", "isotope": "27Al", "quadrupole_coupling_size_MHz": 5.51, "highest_NQR_line_MHz": 1.65}, "Al2": {"Vzz_1e21_V_per_m2": -1.69, "asymmetry": 0.0, "Vzz_axis": "along c", "isotope": "27Al", "quadrupole_coupling_size_MHz": 5.99, "highest_NQR_line_MHz": 1.8}, "Al3": {"Vzz_1e21_V_per_m2": 1.34, "asymmetry": 0.48, "Vzz_axis": "at right angles to c", "isotope": "27Al", "quadrupole_coupling_size_MHz": 4.76, "highest_NQR_line_MHz": 1.37}, "Ge": {"Vzz_1e21_V_per_m2": -9.27, "asymmetry": 0.0, "isotope": "73Ge", "quadrupole_coupling_size_MHz": 44.0, "highest_NQR_line_MHz": 7.33}}}, "structure": {"cell": {"a": 4.48, "c": 10.654}, "sites": [["Sr", "2g", 0, 0.5, 0.2463], ["Ga", "1a", 0, 0, 0], ["Ga", "2g", 0, 0.5, 0.6338], ["Al", "1c", 0.5, 0.5, 0.5], ["Al", "1d", 0, 0, 0.5], ["Al", "2g", 0, 0.5, 0.8727], ["Ge", "1b", 0.5, 0.5, 0]], "relaxed_in": "r²SCAN", "starting_structure": "a calculated one from the Alexandria database"}, "ground_state": {"method": "r²SCAN", "program": "dft", "energy_above_hull_meV_per_atom": 62, "magnetic_order": "none"}, "notes_on_the_results": {"notes": ["By Löwdin's projections, Al1's p orbital along the axis of Vzz holds 0.73 electrons, and the two across it 0.61 each on average; Al2's p orbital along the axis of Vzz holds 0.73 electrons, and the two across it 0.61 each on average; Al3's p orbital along the axis of Vzz holds 0.63 electrons, and the two across it 0.71 each on average. These counts move charge from anions to cations, so they compare only between sites with like neighbours, and to about 0.03 electron. In our tests an imbalance of under 0.2 electron followed the gradient poorly.", "At Sr, Ga1, Ga2 and Ge, a coarser mesh of k-points may change the gradient by up to a quarter, or by 0.04 × 10²¹ V/m² where it is small."]}, "run_times": {"this_property": ["r²SCAN single point with electric field gradients (10 atoms, 1,960 k-points): 21 s on 16 vCPUs (AMD EPYC).", "r²SCAN single point with electric field gradients (10 atoms, 864 k-points): 32 s on 4 vCPUs (AMD EPYC).", "r²SCAN single point (10 atoms, 384 k-points): 30 s on 4 vCPUs (AMD EPYC).", "Together these used 9.7 vCPU-minutes."]}}